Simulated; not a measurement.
{"formula": "LiUO2(AsO4)", "space_group": "P-1", "property": "elastic stiffness", "method": {"name": "r²SCAN, from the stresses under strains of about 1% with the atoms relaxed, at 0 K", "program": "dft", "known_error": "In our tests of r²SCAN on semiconductors and insulators without moments, the bulk modulus was typically 6% from the measured one (167 crystals), and the shear modulus 4%, mostly too high (57)."}, "notes": ["The constants are the independent ones, in Voigt's notation, with x along a and y in the plane of a and b.", "The first three moduli are a polycrystal's, as Hill's means of Reuss's and Voigt's bounds, and they give the sound speeds and the Debye temperature. The hydrostatic bulk modulus is a single crystal's, in the limit of zero pressure. The minimum conductivity is Cahill's estimate of what vibrations alone would carry in the same solid fully disordered, at high temperature, and isn't the crystal's.", "An elastically stable crystal can still have unstable vibrations.", "The values leave out spin–orbit coupling.", "The remaining notes are on the crystal's structure and ground state.", "Where empty 5f levels set the gap, that in r²SCAN can be far narrower than a hybrid functional's, and we haven't tested it against measurement.", "With spin–orbit coupling a gap in r²SCAN is usually too narrow, so it needn't be nearer the real one than the gap without."], "caution": "The crystal's structure or ground state is in some doubt; see the notes after the results.", "structure": {"cell": {"a": 5.13, "b": 10.116, "c": 11.156, "alpha": 65.22, "beta": 76.4, "gamma": 75.86}, "sites": [["Li", "2i", 0.0422, 0.4077, 0.208], ["Li", "2i", 0.0447, 0.8793, 0.267], ["U", "2i", -0.0017, 0.2212, 0.0198], ["U", "2i", 0.482, 0.2974, 0.4835], ["As", "2i", 0.432, 0.6071, 0.2301], ["As", "2i", 0.4337, 0.0837, 0.2832], ["O", "2i", 0.1573, 0.2726, 0.5878], ["O", "2i", 0.1894, 0.6826, 0.6168], ["O", "2i", 0.2157, 0.7583, 0.1514], ["O", "2i", 0.2259, 0.6192, 0.9646], ["O", "2i", 0.2275, 0.064, 0.0055], ["O", "2i", 0.2301, 0.2153, 0.1754], ["O", "2i", 0.2423, 0.9395, 0.7956], ["O", "2i", 0.2495, 0.3906, 0.8556], ["O", "2i", 0.3218, 0.4484, 0.2697], ["O", "2i", 0.3225, 0.9196, 0.3469], ["O", "2i", 0.4224, 0.1408, 0.4054], ["O", "2i", 0.4341, 0.5943, 0.3861]], "relaxed_in": "r²SCAN", "starting_structure": "a calculated one from the Materials Project"}, "values": {"bulk_modulus_GPa": 47.5, "shear_modulus_GPa": 22.9, "young_modulus_GPa": 59.3, "poisson_ratio": 0.29, "elastically_stable": true, "elastic_constants_GPa": {"C11": 78.0, "C12": 30.3, "C13": 48.1, "C22": 69.2, "C23": 44.9, "C33": 94.0, "C44": 25.6, "C55": 43.9, "C66": 19.4, "C14": -6.6, "C15": 4.9, "C16": 3.7, "C24": -17.5, "C25": 6.1, "C26": 3.0, "C34": -18.4, "C35": 13.2, "C36": 2.2, "C45": 6.1, "C46": -2.2, "C56": -3.6}, "density_g_per_cm3": 5.48, "hydrostatic_bulk_modulus_GPa": 40.8, "bulk_modulus_bounds_GPa": [40.8, 54.2], "shear_modulus_bounds_GPa": [20.2, 25.6], "universal_anisotropy_index": 1.7, "bulk_over_shear_modulus": 2.07, "young_moduli_along_x_y_z_GPa": [50.8, 42.5, 46.7], "linear_compressibilities_along_x_y_z_per_TPa": [6.5, 12.9, 5.18], "longitudinal_sound_speed_km_per_s": 3.77, "transverse_sound_speed_km_per_s": 2.05, "mean_sound_speed_km_per_s": 2.28, "debye_temperature_K": 282, "minimum_lattice_thermal_conductivity_W_per_m_K": 0.75}, "ground_state": {"method": "r²SCAN", "program": "dft", "energy_above_hull_meV_per_atom": 0, "magnetic_order": "none"}, "notes_on_the_results": {"notes": ["The remaining notes are on the crystal's structure and ground state.", "The ground state's band edges weren't searched for again with spin–orbit coupling, so its gap with that may be too wide."]}, "run_times": {"this_property": ["r²SCAN relaxation in a fixed cell for the elastic constants, 13 runs (36 atoms, 48 k-points): from 48 s to 2.9 min (both of those: 7 steps) on 16 vCPUs, summing to 23 min."]}}